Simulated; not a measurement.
{"formula": "Sr2Rh5Bi4", "space_group": "Fmmm", "property": "relaxed structure and formation energy", "method": {"name": "r²SCAN", "program": "dft", "known_error": "On compounds other than oxides and halides in our tests, it missed measured formation enthalpies by 0.06 eV per atom and volumes by 1.6% on average. Its competing phases and elements may have used any of our builds. Put on one zero, their energies agreed within 0.13 meV per atom in nine of ten, but about one magnetic run in fifty ended in another state."}, "notes": ["A learned potential took the relaxation's first steps, and DFT finished it. No distortion of lower symmetry was looked for, except any that an order of spins or orbitals brings, so the crystal may be unstable against one.", "The values with spin–orbit coupling rest on a further run, with no atom moved. All the others leave it out. In our tests on four compounds of Pb, formation energies lay 0.12 eV per atom below measured enthalpies on average without the coupling, and 0.03 below with it.", "The hull is built from a list of measured and predicted phases of these elements, in the same method. Most of those were relaxed by a learned potential and then loosely by DFT, which in a few left the potential's cell as it was.", "In our tests the cohesive energies of 22 transition metals missed by 0.4 eV per atom on average, and a compound carries its elements' errors in proportion.", "Without spin–orbit coupling, which lowers free atoms of Tl, Pb, Bi and Po, the cohesive energy is too high.", "The states at the Fermi level are averaged over about 0.1 eV.", "A label such as Rh1 counts that element's sites, in the structure's order.", "The formation energy is relative to fcc Sr (ferromagnetic in r²SCAN, unlike the real metal; the moments lower that metal by about 8 meV per Sr atom), fcc Rh and rhombohedral Bi.", "Our list of phases has no other structure of this formula, so none was compared."], "values": {"formation_energy_eV_per_atom": -0.329, "energy_above_hull_meV_per_atom": 112, "cohesive_energy_eV_per_atom": 3.96, "band_gap_eV": 0.0, "states_at_fermi_level_per_eV_per_atom": 0.51, "unenhanced_sommerfeld_coefficient_mJ_per_K2_per_mol_of_atoms": 1.21, "density_g_per_cm3": 9.66, "volume_Å3_per_atom": 23.83, "magnetic_order": "none", "formation_energy_with_spin_orbit_eV_per_atom": -0.286, "band_gap_with_spin_orbit_eV": 0.0, "states_at_fermi_level_with_spin_orbit_per_eV_per_atom": 0.49, "dimensions_of_bonding": 3, "is_polar": false, "nearest_neighbours_Å": {"Rh–Bi": 2.67, "Sr–Bi": 3.47}, "neighbours": {"Sr": "6 Bi (4 at 3.47 and 2 at 3.64 Å), 10 Rh (2 at 3.61, 4 at 3.67 and 4 at 3.71 Å) and 1 Sr at 4.00 Å", "Rh1": "4 Bi at 2.70 Å, 4 Rh at 3.08 Å and 4 Sr at 3.61 Å", "Rh2": "4 Bi at 2.72 Å, 4 Rh (2 at 3.00 and 2 at 3.08 Å) and 4 Sr at 3.67 Å", "Rh3": "4 Bi at 2.67 Å, 2 Rh at 3.00 Å and 4 Sr at 3.71 Å", "Bi": "5 Rh (2 at 2.67, 1 at 2.70 and 2 at 2.72 Å), 3 Sr (2 at 3.47 and 1 at 3.64 Å) and 3 Bi (1 at 3.48 and 2 at 3.55 Å)"}, "lowest_mixture_of_other_formulas": [{"formula": "RhBi", "space_group": "P6_3/mmc", "share_of_atoms": 0.455, "formation_energy_eV_per_atom": -0.192, "structure_is_from": "the Materials Project"}, {"formula": "Sr4Bi3", "space_group": "Pbam", "share_of_atoms": 0.318, "formation_energy_eV_per_atom": -1.114, "structure_is_by_analogy": true}, {"formula": "Rh", "share_of_atoms": 0.227}], "energy_above_that_mixture_meV_per_atom": 112}, "structure": {"cell": {"a": 6, "b": 10.753, "c": 16.252}, "sites": [["Sr", "8i", 0, 0, 0.3769], ["Rh", "4a", 0, 0, 0], ["Rh", "8e", 0.25, 0.25, 0], ["Rh", "8f", 0.25, 0.25, 0.25], ["Bi", "16m", 0, 0.1618, 0.1272]], "relaxed_in": "r²SCAN", "before_relaxation": {"source": "a calculated one from the Alexandria database", "space_group": "Fmmm", "cell": {"a": 6.03, "b": 10.788, "c": 16.49}, "sites": [["Sr", "8i", 0, 0, 0.3798], ["Rh", "4a", 0, 0, 0], ["Rh", "8e", 0.25, 0.25, 0], ["Rh", "8f", 0.25, 0.25, 0.25], ["Bi", "16m", 0, 0.1621, 0.1274]]}}, "notes_on_the_results": {"notes": ["The Sr₄Bi₃ in the mixture lies 25 meV per atom below a measured form, which is in space group I-43d (COD 4344124).", "No lower state came from starting with parallel or opposed spins. The first, coarse run had moments, which died in the relaxation."]}, "run_times": {"relaxation_and_ground_state": ["The learned potential PET-MAD, first guess at the structure, which DFT may not use (11 atoms): 11 s on 4 vCPUs (Intel Xeon).", "r²SCAN single point, 7 runs (11 atoms): from 15 s (144 k-points, light settings) to 45 s (324 k-points) on 4 vCPUs (Intel Xeon), summing to 3.4 min.", "r²SCAN single point, 4 runs (22 atoms, spin-polarised, light settings): from 17 s (72 k-points) to 38 s (96 k-points) on 16 vCPUs (Intel Xeon), summing to 1.8 min.", "r²SCAN relaxation, 2 runs (11 atoms, 144 k-points, spin-polarised, 5 steps): 15 to 28 s each on 16 vCPUs.", "r²SCAN single point with band energies (11 atoms, 192 k-points, bands at 147 k-points): 23 s on 16 vCPUs (Intel Xeon).", "r²SCAN single point with density of states (11 atoms, 75 k-points, 600-point k-mesh for the density of states): 21 s on 16 vCPUs (Intel Xeon).", "r²SCAN+SOC single point with density of states (11 atoms, 75 k-points, 600-point k-mesh for the density of states): 43 s on 16 vCPUs (Intel Xeon).", "Together these used 78 vCPU-minutes."]}}